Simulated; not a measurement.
{"series": "H₂S splitting across Si–CH₃ in amorphous films", "what_changes": "the film", "about": "These values are gathered from the members' own records, and the series may have further members that aren't given here. A pair of members is compared in the methods that have both. The methods disagree on it if two put it in opposite orders, each by more than any stated margin, and it's otherwise too close to tell if one is within that margin. Signs are counted likewise. A percentage is null where the mean size is within the margin. Agreement between methods doesn't show that they're right.", "quantities": [{"quantity": "the lowest top over the free gas, in eV", "methods_and_checks": ["Plane-wave PAW DFT in VASP 6.6.1, at Γ, in periodic amorphous cells with no surface, which a learned potential quenched or annealed and DFT relaxed. The learned potential PET-MAD searched the bonds, and r²SCAN+rVV10 repeated a few. The other methods are single points at its structures. A molecule H–Y splits across a bond M–X, to give M–Y and X–H. It reacts, with no second one to help it, and energies have no zero-point term. A top is a path's highest saddle, and its barrier counts from the lowest minimum found before it, inside the film. A lowest value is among the few bonds that DFT repeated, and a typical one is a mean over about three near the potential's median. Energies over the free gas include the strain of making room in a cell of fixed volume, which a surface would spare, and which can outweigh the bonds' own energies in a dense film or for a large molecule. At a metal, Y usually ends among several cations, of which M is only one and needn't be the nearest, so a film's different bonds can give much the same products. In a silicate X may have no second Si, so that the reaction there cuts no bridge between two Si. These reactions missed our thin check against measurements: the lowest energies of reaction were about 1.1 eV (530%) too low, the measured ones lay between our lowest and typical ones, and one of three orders was wrong. In small molecules all four functionals put such tops about 0.2 eV (15%) under CCSD(T)'s, so their agreement doesn't bound the error. A typical value is also unsure by about 0.2 eV (11 to 27%), from the choice of bonds. In films with a metal, a harder search moved values by up to 0.4 eV (about half their size), and a large molecule's typical ones by far more."], "members": [{"member": "hydrogenated amorphous silicon carbide (SiC:H) with 42% H", "r²SCAN+rVV10": 1.86, "r²SCAN": 2.23, "rev-vdW-DF2": 1.78, "PBE0-D3(BJ)": 1.83}, {"member": "hydrogenated amorphous silicon carbonitride (SiCN:H) with 39% H", "note": "The path's stretches weren't all joined by saddles' own descents, so it may have a further hump.", "r²SCAN+rVV10": 1.3, "r²SCAN": 1.63, "rev-vdW-DF2": 1.25, "PBE0-D3(BJ)": 1.32}, {"member": "organosilicate glass (SiCOH) with one methyl group to each Si", "r²SCAN+rVV10": 1.82, "r²SCAN": 2.12, "rev-vdW-DF2": 1.78, "PBE0-D3(BJ)": 1.86}, {"member": "organosilicate glass (SiCOH) with one methyl group to three Si", "r²SCAN+rVV10": 1.98, "r²SCAN": 2.24, "rev-vdW-DF2": 1.9, "PBE0-D3(BJ)": 2.02}, {"member": "organosilicate glass (SiCOH) with two methyl groups to three Si", "r²SCAN+rVV10": 1.97, "r²SCAN": 2.27, "rev-vdW-DF2": 1.97, "PBE0-D3(BJ)": 2.04}, {"member": "porous organosilicate glass (SiCOH) with two methyl groups to three Si", "r²SCAN+rVV10": 2.05, "r²SCAN": 2.3, "rev-vdW-DF2": 2.06, "PBE0-D3(BJ)": 2.1}], "agreement": {"margin": 0.1, "all methods": {"on_each_member's_sign": {"agree": 6, "disagree": 0}, "on_each_pair's_order": {"agree": 8, "disagree": 0, "too_close_to_tell": 7}}, "r²SCAN against r²SCAN+rVV10": {"on_each_member's_sign": {"agree": 6, "disagree": 0}, "on_each_pair's_order": {"agree": 8, "disagree": 0, "too_close_to_tell": 7}, "mean_difference": 0.302, "mean_absolute_difference_as_percent_of_the_mean_size": 16.5, "mean_absolute_difference_in_changes_between_members_as_percent_of_their_mean_size": 18.7}, "rev-vdW-DF2 against r²SCAN+rVV10": {"on_each_member's_sign": {"agree": 6, "disagree": 0}, "on_each_pair's_order": {"agree": 11, "disagree": 0, "too_close_to_tell": 4}, "mean_difference": -0.04, "mean_absolute_difference_as_percent_of_the_mean_size": 2.4, "mean_absolute_difference_in_changes_between_members_as_percent_of_their_mean_size": 16.1}, "PBE0-D3(BJ) against r²SCAN+rVV10": {"on_each_member's_sign": {"agree": 6, "disagree": 0}, "on_each_pair's_order": {"agree": 11, "disagree": 0, "too_close_to_tell": 4}, "mean_difference": 0.0317, "mean_absolute_difference_as_percent_of_the_mean_size": 2.3, "mean_absolute_difference_in_changes_between_members_as_percent_of_their_mean_size": 13.6}}}, {"quantity": "the barrier at the bond with the lowest top, in eV", "methods_and_checks": ["Plane-wave PAW DFT in VASP 6.6.1, at Γ, in periodic amorphous cells with no surface, which a learned potential quenched or annealed and DFT relaxed. The learned potential PET-MAD searched the bonds, and r²SCAN+rVV10 repeated a few. The other methods are single points at its structures. A molecule H–Y splits across a bond M–X, to give M–Y and X–H. It reacts, with no second one to help it, and energies have no zero-point term. A top is a path's highest saddle, and its barrier counts from the lowest minimum found before it, inside the film. A lowest value is among the few bonds that DFT repeated, and a typical one is a mean over about three near the potential's median. Energies over the free gas include the strain of making room in a cell of fixed volume, which a surface would spare, and which can outweigh the bonds' own energies in a dense film or for a large molecule. At a metal, Y usually ends among several cations, of which M is only one and needn't be the nearest, so a film's different bonds can give much the same products. In a silicate X may have no second Si, so that the reaction there cuts no bridge between two Si. These reactions missed our thin check against measurements: the lowest energies of reaction were about 1.1 eV (530%) too low, the measured ones lay between our lowest and typical ones, and one of three orders was wrong. In small molecules all four functionals put such tops about 0.2 eV (15%) under CCSD(T)'s, so their agreement doesn't bound the error. A typical value is also unsure by about 0.2 eV (11 to 27%), from the choice of bonds. In films with a metal, a harder search moved values by up to 0.4 eV (about half their size), and a large molecule's typical ones by far more."], "members": [{"member": "hydrogenated amorphous silicon carbide (SiC:H) with 42% H", "r²SCAN+rVV10": 1.92, "r²SCAN": 1.94, "rev-vdW-DF2": 1.78, "PBE0-D3(BJ)": 1.98}, {"member": "hydrogenated amorphous silicon carbonitride (SiCN:H) with 39% H", "note": "The path's stretches weren't all joined by saddles' own descents, so it may have a further hump.", "r²SCAN+rVV10": 1.6, "r²SCAN": 1.61, "rev-vdW-DF2": 1.54, "PBE0-D3(BJ)": 1.67}, {"member": "organosilicate glass (SiCOH) with one methyl group to each Si", "r²SCAN+rVV10": 2.18, "r²SCAN": 2.19, "rev-vdW-DF2": 2.12, "PBE0-D3(BJ)": 2.23}, {"member": "organosilicate glass (SiCOH) with one methyl group to three Si", "r²SCAN+rVV10": 2.42, "r²SCAN": 2.45, "rev-vdW-DF2": 2.37, "PBE0-D3(BJ)": 2.5}, {"member": "organosilicate glass (SiCOH) with two methyl groups to three Si", "r²SCAN+rVV10": 2.17, "r²SCAN": 2.18, "rev-vdW-DF2": 2.08, "PBE0-D3(BJ)": 2.24}, {"member": "porous organosilicate glass (SiCOH) with two methyl groups to three Si", "r²SCAN+rVV10": 2.38, "r²SCAN": 2.45, "rev-vdW-DF2": 2.38, "PBE0-D3(BJ)": 2.47}], "agreement": {"margin": 0.1, "all methods": {"on_each_member's_sign": {"agree": 6, "disagree": 0}, "on_each_pair's_order": {"agree": 13, "disagree": 0, "too_close_to_tell": 2}}, "r²SCAN against r²SCAN+rVV10": {"on_each_member's_sign": {"agree": 6, "disagree": 0}, "on_each_pair's_order": {"agree": 13, "disagree": 0, "too_close_to_tell": 2}, "mean_difference": 0.025, "mean_absolute_difference_as_percent_of_the_mean_size": 1.2, "mean_absolute_difference_in_changes_between_members_as_percent_of_their_mean_size": 6.7}, "rev-vdW-DF2 against r²SCAN+rVV10": {"on_each_member's_sign": {"agree": 6, "disagree": 0}, "on_each_pair's_order": {"agree": 13, "disagree": 0, "too_close_to_tell": 2}, "mean_difference": -0.0667, "mean_absolute_difference_as_percent_of_the_mean_size": 3.2, "mean_absolute_difference_in_changes_between_members_as_percent_of_their_mean_size": 14.9}, "PBE0-D3(BJ) against r²SCAN+rVV10": {"on_each_member's_sign": {"agree": 6, "disagree": 0}, "on_each_pair's_order": {"agree": 13, "disagree": 0, "too_close_to_tell": 2}, "mean_difference": 0.07, "mean_absolute_difference_as_percent_of_the_mean_size": 3.3, "mean_absolute_difference_in_changes_between_members_as_percent_of_their_mean_size": 4.7}}}, {"quantity": "the lowest energy of reaction, in eV", "methods_and_checks": ["Plane-wave PAW DFT in VASP 6.6.1, at Γ, in periodic amorphous cells with no surface, which a learned potential quenched or annealed and DFT relaxed. The learned potential PET-MAD searched the bonds, and r²SCAN+rVV10 repeated a few. The other methods are single points at its structures. A molecule H–Y splits across a bond M–X, to give M–Y and X–H. It reacts, with no second one to help it, and energies have no zero-point term. A top is a path's highest saddle, and its barrier counts from the lowest minimum found before it, inside the film. A lowest value is among the few bonds that DFT repeated, and a typical one is a mean over about three near the potential's median. Energies over the free gas include the strain of making room in a cell of fixed volume, which a surface would spare, and which can outweigh the bonds' own energies in a dense film or for a large molecule. At a metal, Y usually ends among several cations, of which M is only one and needn't be the nearest, so a film's different bonds can give much the same products. In a silicate X may have no second Si, so that the reaction there cuts no bridge between two Si. These reactions missed our thin check against measurements: the lowest energies of reaction were about 1.1 eV (530%) too low, the measured ones lay between our lowest and typical ones, and one of three orders was wrong. In small molecules all four functionals put such tops about 0.2 eV (15%) under CCSD(T)'s, so their agreement doesn't bound the error. A typical value is also unsure by about 0.2 eV (11 to 27%), from the choice of bonds. In films with a metal, a harder search moved values by up to 0.4 eV (about half their size), and a large molecule's typical ones by far more."], "members": [{"member": "hydrogenated amorphous silicon carbide (SiC:H) with 42% H", "r²SCAN+rVV10": -0.96, "r²SCAN": -0.92, "rev-vdW-DF2": -0.94, "PBE0-D3(BJ)": -1.01}, {"member": "hydrogenated amorphous silicon carbonitride (SiCN:H) with 39% H", "r²SCAN+rVV10": -1.04, "r²SCAN": -1.0, "rev-vdW-DF2": -1.03, "PBE0-D3(BJ)": -1.07}, {"member": "organosilicate glass (SiCOH) with one methyl group to each Si", "r²SCAN+rVV10": -0.81, "r²SCAN": -0.77, "rev-vdW-DF2": -0.78, "PBE0-D3(BJ)": -0.8}, {"member": "organosilicate glass (SiCOH) with one methyl group to three Si", "r²SCAN+rVV10": -0.68, "r²SCAN": -0.64, "rev-vdW-DF2": -0.64, "PBE0-D3(BJ)": -0.7}, {"member": "organosilicate glass (SiCOH) with two methyl groups to three Si", "r²SCAN+rVV10": -0.73, "r²SCAN": -0.69, "rev-vdW-DF2": -0.69, "PBE0-D3(BJ)": -0.74}, {"member": "porous organosilicate glass (SiCOH) with two methyl groups to three Si", "r²SCAN+rVV10": -0.74, "r²SCAN": -0.69, "rev-vdW-DF2": -0.68, "PBE0-D3(BJ)": -0.74}], "agreement": {"margin": 0.1, "all methods": {"on_each_member's_sign": {"agree": 6, "disagree": 0}, "on_each_pair's_order": {"agree": 8, "disagree": 0, "too_close_to_tell": 7}}, "r²SCAN against r²SCAN+rVV10": {"on_each_member's_sign": {"agree": 6, "disagree": 0}, "on_each_pair's_order": {"agree": 9, "disagree": 0, "too_close_to_tell": 6}, "mean_difference": 0.0417, "mean_absolute_difference_as_percent_of_the_mean_size": 5.0, "mean_absolute_difference_in_changes_between_members_as_percent_of_their_mean_size": 2.0}, "rev-vdW-DF2 against r²SCAN+rVV10": {"on_each_member's_sign": {"agree": 6, "disagree": 0}, "on_each_pair's_order": {"agree": 9, "disagree": 0, "too_close_to_tell": 6}, "mean_difference": 0.0333, "mean_absolute_difference_as_percent_of_the_mean_size": 4.0, "mean_absolute_difference_in_changes_between_members_as_percent_of_their_mean_size": 12.5}, "PBE0-D3(BJ) against r²SCAN+rVV10": {"on_each_member's_sign": {"agree": 6, "disagree": 0}, "on_each_pair's_order": {"agree": 8, "disagree": 0, "too_close_to_tell": 7}, "mean_difference": -0.0167, "mean_absolute_difference_as_percent_of_the_mean_size": 2.4, "mean_absolute_difference_in_changes_between_members_as_percent_of_their_mean_size": 15.6}}}, {"quantity": "a typical top over the free gas, in eV", "methods_and_checks": ["Plane-wave PAW DFT in VASP 6.6.1, at Γ, in periodic amorphous cells with no surface, which a learned potential quenched or annealed and DFT relaxed. The learned potential PET-MAD searched the bonds, and r²SCAN+rVV10 repeated a few. The other methods are single points at its structures. A molecule H–Y splits across a bond M–X, to give M–Y and X–H. It reacts, with no second one to help it, and energies have no zero-point term. A top is a path's highest saddle, and its barrier counts from the lowest minimum found before it, inside the film. A lowest value is among the few bonds that DFT repeated, and a typical one is a mean over about three near the potential's median. Energies over the free gas include the strain of making room in a cell of fixed volume, which a surface would spare, and which can outweigh the bonds' own energies in a dense film or for a large molecule. At a metal, Y usually ends among several cations, of which M is only one and needn't be the nearest, so a film's different bonds can give much the same products. In a silicate X may have no second Si, so that the reaction there cuts no bridge between two Si. These reactions missed our thin check against measurements: the lowest energies of reaction were about 1.1 eV (530%) too low, the measured ones lay between our lowest and typical ones, and one of three orders was wrong. In small molecules all four functionals put such tops about 0.2 eV (15%) under CCSD(T)'s, so their agreement doesn't bound the error. A typical value is also unsure by about 0.2 eV (11 to 27%), from the choice of bonds. In films with a metal, a harder search moved values by up to 0.4 eV (about half their size), and a large molecule's typical ones by far more."], "members": [{"member": "hydrogenated amorphous silicon carbide (SiC:H) with 42% H", "note": "It's over 3 bonds.", "r²SCAN+rVV10": 2.4, "r²SCAN": 2.78, "rev-vdW-DF2": 2.29, "PBE0-D3(BJ)": 2.32}, {"member": "hydrogenated amorphous silicon carbonitride (SiCN:H) with 39% H", "note": "It's over 3 bonds.", "r²SCAN+rVV10": 2.02, "r²SCAN": 2.35, "rev-vdW-DF2": 1.96, "PBE0-D3(BJ)": 1.97}, {"member": "organosilicate glass (SiCOH) with one methyl group to each Si", "note": "It's over 3 bonds.", "r²SCAN+rVV10": 2.3, "r²SCAN": 2.59, "rev-vdW-DF2": 2.31, "PBE0-D3(BJ)": 2.36}, {"member": "organosilicate glass (SiCOH) with one methyl group to three Si", "note": "It's over 3 bonds. A doubt at one of them: At the top, the reacting atoms have a second imaginary vibration, of 255 cm⁻¹, so a lower structure may lie near.", "r²SCAN+rVV10": 2.34, "r²SCAN": 2.62, "rev-vdW-DF2": 2.37, "PBE0-D3(BJ)": 2.38}, {"member": "organosilicate glass (SiCOH) with two methyl groups to three Si", "note": "It's over 3 bonds.", "r²SCAN+rVV10": 2.23, "r²SCAN": 2.53, "rev-vdW-DF2": 2.25, "PBE0-D3(BJ)": 2.29}, {"member": "porous organosilicate glass (SiCOH) with two methyl groups to three Si", "note": "It's over 3 bonds.", "r²SCAN+rVV10": 2.21, "r²SCAN": 2.43, "rev-vdW-DF2": 2.19, "PBE0-D3(BJ)": 2.26}], "agreement": {"margin": 0.1, "all methods": {"on_each_member's_sign": {"agree": 6, "disagree": 0}, "on_each_pair's_order": {"agree": 5, "disagree": 0, "too_close_to_tell": 10}}, "r²SCAN against r²SCAN+rVV10": {"on_each_member's_sign": {"agree": 6, "disagree": 0}, "on_each_pair's_order": {"agree": 7, "disagree": 0, "too_close_to_tell": 8}, "mean_difference": 0.3, "mean_absolute_difference_as_percent_of_the_mean_size": 13.3, "mean_absolute_difference_in_changes_between_members_as_percent_of_their_mean_size": 40.7}, "rev-vdW-DF2 against r²SCAN+rVV10": {"on_each_member's_sign": {"agree": 6, "disagree": 0}, "on_each_pair's_order": {"agree": 7, "disagree": 0, "too_close_to_tell": 8}, "mean_difference": -0.0217, "mean_absolute_difference_as_percent_of_the_mean_size": 1.9, "mean_absolute_difference_in_changes_between_members_as_percent_of_their_mean_size": 41.1}, "PBE0-D3(BJ) against r²SCAN+rVV10": {"on_each_member's_sign": {"agree": 6, "disagree": 0}, "on_each_pair's_order": {"agree": 6, "disagree": 0, "too_close_to_tell": 9}, "mean_difference": 0.0133, "mean_absolute_difference_as_percent_of_the_mean_size": 2.5, "mean_absolute_difference_in_changes_between_members_as_percent_of_their_mean_size": 44.1}}}, {"quantity": "a typical barrier, in eV", "methods_and_checks": ["Plane-wave PAW DFT in VASP 6.6.1, at Γ, in periodic amorphous cells with no surface, which a learned potential quenched or annealed and DFT relaxed. The learned potential PET-MAD searched the bonds, and r²SCAN+rVV10 repeated a few. The other methods are single points at its structures. A molecule H–Y splits across a bond M–X, to give M–Y and X–H. It reacts, with no second one to help it, and energies have no zero-point term. A top is a path's highest saddle, and its barrier counts from the lowest minimum found before it, inside the film. A lowest value is among the few bonds that DFT repeated, and a typical one is a mean over about three near the potential's median. Energies over the free gas include the strain of making room in a cell of fixed volume, which a surface would spare, and which can outweigh the bonds' own energies in a dense film or for a large molecule. At a metal, Y usually ends among several cations, of which M is only one and needn't be the nearest, so a film's different bonds can give much the same products. In a silicate X may have no second Si, so that the reaction there cuts no bridge between two Si. These reactions missed our thin check against measurements: the lowest energies of reaction were about 1.1 eV (530%) too low, the measured ones lay between our lowest and typical ones, and one of three orders was wrong. In small molecules all four functionals put such tops about 0.2 eV (15%) under CCSD(T)'s, so their agreement doesn't bound the error. A typical value is also unsure by about 0.2 eV (11 to 27%), from the choice of bonds. In films with a metal, a harder search moved values by up to 0.4 eV (about half their size), and a large molecule's typical ones by far more."], "members": [{"member": "hydrogenated amorphous silicon carbide (SiC:H) with 42% H", "note": "It's over 3 bonds.", "r²SCAN+rVV10": 1.97, "r²SCAN": 1.99, "rev-vdW-DF2": 1.81, "PBE0-D3(BJ)": 2.07}, {"member": "hydrogenated amorphous silicon carbonitride (SiCN:H) with 39% H", "note": "It's over 3 bonds.", "r²SCAN+rVV10": 2.35, "r²SCAN": 2.38, "rev-vdW-DF2": 2.26, "PBE0-D3(BJ)": 2.36}, {"member": "organosilicate glass (SiCOH) with one methyl group to each Si", "note": "It's over 3 bonds.", "r²SCAN+rVV10": 2.55, "r²SCAN": 2.56, "rev-vdW-DF2": 2.51, "PBE0-D3(BJ)": 2.62}, {"member": "organosilicate glass (SiCOH) with one methyl group to three Si", "note": "It's over 3 bonds. A doubt at one of them: At the top, the reacting atoms have a second imaginary vibration, of 255 cm⁻¹, so a lower structure may lie near.", "r²SCAN+rVV10": 2.74, "r²SCAN": 2.78, "rev-vdW-DF2": 2.77, "PBE0-D3(BJ)": 2.81}, {"member": "organosilicate glass (SiCOH) with two methyl groups to three Si", "note": "It's over 3 bonds.", "r²SCAN+rVV10": 2.52, "r²SCAN": 2.54, "rev-vdW-DF2": 2.47, "PBE0-D3(BJ)": 2.58}, {"member": "porous organosilicate glass (SiCOH) with two methyl groups to three Si", "note": "It's over 3 bonds.", "r²SCAN+rVV10": 2.56, "r²SCAN": 2.59, "rev-vdW-DF2": 2.52, "PBE0-D3(BJ)": 2.64}], "agreement": {"margin": 0.1, "all methods": {"on_each_member's_sign": {"agree": 6, "disagree": 0}, "on_each_pair's_order": {"agree": 12, "disagree": 0, "too_close_to_tell": 3}}, "r²SCAN against r²SCAN+rVV10": {"on_each_member's_sign": {"agree": 6, "disagree": 0}, "on_each_pair's_order": {"agree": 12, "disagree": 0, "too_close_to_tell": 3}, "mean_difference": 0.025, "mean_absolute_difference_as_percent_of_the_mean_size": 1.0, "mean_absolute_difference_in_changes_between_members_as_percent_of_their_mean_size": 4.2}, "rev-vdW-DF2 against r²SCAN+rVV10": {"on_each_member's_sign": {"agree": 6, "disagree": 0}, "on_each_pair's_order": {"agree": 12, "disagree": 0, "too_close_to_tell": 3}, "mean_difference": -0.0583, "mean_absolute_difference_as_percent_of_the_mean_size": 2.8, "mean_absolute_difference_in_changes_between_members_as_percent_of_their_mean_size": 24.6}, "PBE0-D3(BJ) against r²SCAN+rVV10": {"on_each_member's_sign": {"agree": 6, "disagree": 0}, "on_each_pair's_order": {"agree": 12, "disagree": 0, "too_close_to_tell": 3}, "mean_difference": 0.065, "mean_absolute_difference_as_percent_of_the_mean_size": 2.7, "mean_absolute_difference_in_changes_between_members_as_percent_of_their_mean_size": 11.3}}}, {"quantity": "a typical energy of reaction, in eV", "methods_and_checks": ["Plane-wave PAW DFT in VASP 6.6.1, at Γ, in periodic amorphous cells with no surface, which a learned potential quenched or annealed and DFT relaxed. The learned potential PET-MAD searched the bonds, and r²SCAN+rVV10 repeated a few. The other methods are single points at its structures. A molecule H–Y splits across a bond M–X, to give M–Y and X–H. It reacts, with no second one to help it, and energies have no zero-point term. A top is a path's highest saddle, and its barrier counts from the lowest minimum found before it, inside the film. A lowest value is among the few bonds that DFT repeated, and a typical one is a mean over about three near the potential's median. Energies over the free gas include the strain of making room in a cell of fixed volume, which a surface would spare, and which can outweigh the bonds' own energies in a dense film or for a large molecule. At a metal, Y usually ends among several cations, of which M is only one and needn't be the nearest, so a film's different bonds can give much the same products. In a silicate X may have no second Si, so that the reaction there cuts no bridge between two Si. These reactions missed our thin check against measurements: the lowest energies of reaction were about 1.1 eV (530%) too low, the measured ones lay between our lowest and typical ones, and one of three orders was wrong. In small molecules all four functionals put such tops about 0.2 eV (15%) under CCSD(T)'s, so their agreement doesn't bound the error. A typical value is also unsure by about 0.2 eV (11 to 27%), from the choice of bonds. In films with a metal, a harder search moved values by up to 0.4 eV (about half their size), and a large molecule's typical ones by far more."], "members": [{"member": "hydrogenated amorphous silicon carbide (SiC:H) with 42% H", "note": "It's over 3 bonds.", "r²SCAN+rVV10": -0.87, "r²SCAN": -0.82, "rev-vdW-DF2": -0.86, "PBE0-D3(BJ)": -0.92}, {"member": "hydrogenated amorphous silicon carbonitride (SiCN:H) with 39% H", "note": "It's over 3 bonds.", "r²SCAN+rVV10": -0.84, "r²SCAN": -0.8, "rev-vdW-DF2": -0.82, "PBE0-D3(BJ)": -0.88}, {"member": "organosilicate glass (SiCOH) with one methyl group to each Si", "note": "It's over 3 bonds.", "r²SCAN+rVV10": -0.68, "r²SCAN": -0.65, "rev-vdW-DF2": -0.65, "PBE0-D3(BJ)": -0.69}, {"member": "organosilicate glass (SiCOH) with one methyl group to three Si", "note": "It's over 3 bonds.", "r²SCAN+rVV10": -0.62, "r²SCAN": -0.58, "rev-vdW-DF2": -0.57, "PBE0-D3(BJ)": -0.62}, {"member": "organosilicate glass (SiCOH) with two methyl groups to three Si", "note": "It's over 3 bonds.", "r²SCAN+rVV10": -0.67, "r²SCAN": -0.63, "rev-vdW-DF2": -0.62, "PBE0-D3(BJ)": -0.67}, {"member": "porous organosilicate glass (SiCOH) with two methyl groups to three Si", "note": "It's over 3 bonds.", "r²SCAN+rVV10": -0.64, "r²SCAN": -0.61, "rev-vdW-DF2": -0.6, "PBE0-D3(BJ)": -0.64}], "agreement": {"margin": 0.1, "all methods": {"on_each_member's_sign": {"agree": 6, "disagree": 0}, "on_each_pair's_order": {"agree": 8, "disagree": 0, "too_close_to_tell": 7}}, "r²SCAN against r²SCAN+rVV10": {"on_each_member's_sign": {"agree": 6, "disagree": 0}, "on_each_pair's_order": {"agree": 8, "disagree": 0, "too_close_to_tell": 7}, "mean_difference": 0.0383, "mean_absolute_difference_as_percent_of_the_mean_size": 5.3, "mean_absolute_difference_in_changes_between_members_as_percent_of_their_mean_size": 7.0}, "rev-vdW-DF2 against r²SCAN+rVV10": {"on_each_member's_sign": {"agree": 6, "disagree": 0}, "on_each_pair's_order": {"agree": 8, "disagree": 0, "too_close_to_tell": 7}, "mean_difference": 0.0333, "mean_absolute_difference_as_percent_of_the_mean_size": 4.6, "mean_absolute_difference_in_changes_between_members_as_percent_of_their_mean_size": 16.1}, "PBE0-D3(BJ) against r²SCAN+rVV10": {"on_each_member's_sign": {"agree": 6, "disagree": 0}, "on_each_pair's_order": {"agree": 8, "disagree": 0, "too_close_to_tell": 7}, "mean_difference": -0.0167, "mean_absolute_difference_as_percent_of_the_mean_size": 2.3, "mean_absolute_difference_in_changes_between_members_as_percent_of_their_mean_size": 20.4}}}]}